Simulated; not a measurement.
{"formula": "Cr2VS4", "space_group": "C2/m", "property": "phonon spectrum", "method": {"name": "harmonic phonons by finite displacements in r²SCAN", "program": "The DFT code for the forces and phonopy 4.13 for the dynamical matrices, with our own scripts for the force constants, their interpolation and the sums", "known_error": "In our tests of r²SCAN on magnetic insulators, mostly with a U, the highest optical frequency at Γ, without any longitudinal shift, was typically 1% from the measured one and at worst 35% (17 crystals), and the entropy, which lacks the spins' part, up to 22% too low (4). Those tests had phonopy's usual interpolation, and not this one, which hasn't been tested against measurement. It's least sure for the softest sound waves, which it can make too stiff or too soft, and so for the displacements, above all in layers, chains or molecules."}, "notes": ["The force constants are from frozen waves at 8 distinct wavevectors, on a superlattice that is at least 6 Å across.", "Its magnetic state has less symmetry than its space group, as has any distortion that comes with it, which can split modes, and where it makes two kinds of one named point, the softer is listed.", "The LO–TO splitting is from Born charges and ε∞ found by perturbation theory with PBEsol+U, on the crystal as relaxed in PBEsol+U, with a U of 2.8 eV on Cr and 2.4 eV on V, so the longitudinal modes and the highest frequency are less sure than the rest.", "The optical frequencies at Γ are without the shift of the longitudinal modes.", "On a superlattice under 10 Å across the displacements may be off by 5% or more, since it has few of the long waves on which they rest.", "The sums over the modes are given whether or not the crystal survives to each temperature, and leave out anharmonicity, thermal expansion and the spins' part.", "An instability between the calculated wavevectors could be missed, as could a weak one to a uniform strain.", "The Debye temperature is that of a Debye spectrum with the same mean frequency, and can lie far from the usual one, which rests on the sound waves.", "Wavevectors q are in the reciprocal axes of the conventional cell.", "The remaining notes are on the crystal's structure and ground state.", "r²SCAN can choose the wrong magnetic order, or give one to a crystal that really has none."], "caution": "The crystal's structure or ground state is in some doubt; see the notes after the results.", "structure": {"cell": {"a": 12.825, "b": 3.415, "c": 6.045, "beta": 117.54}, "sites": [["Cr", "4i", 0.2569, 0, 0.2724], ["V", "2a", 0, 0, 0], ["S", "4i", 0.128, 0, 0.4556], ["S", "4i", 0.3661, 0, 0.0309]], "relaxed_in": "r²SCAN", "starting_structure": "a calculated one from the Alexandria database"}, "values": {"has_imaginary_modes": false, "highest_frequency_cm-1": 392, "optical_frequencies_at_gamma_cm-1": [163, 175, 180, 195, 208, 220, 258, 276, 284, 288, 301, 320, 326, 342, 343, 350, 373, 381], "highest_longitudinal_frequency_at_gamma_cm-1": 392, "frequencies_at_zone_boundary_cm-1": {"q = (1, 0, 1/2)": [72, 86, 133, 145, 151, 172, 173, 178, 230, 271, 277, 291, 292, 307, 316, 325, 338, 346, 349, 373, 386], "q = (1, 0, 0)": [91, 95, 130, 144, 146, 175, 176, 194, 215, 258, 267, 282, 304, 312, 322, 331, 338, 343, 349, 380, 388], "q = (0, 0, 1/2)": [93, 112, 116, 124, 159, 168, 186, 187, 222, 276, 276, 280, 291, 304, 309, 331, 335, 338, 359, 379, 390], "q = (1/2, 1/2, 0)": [126, 148, 160, 167, 187, 188, 203, 205, 223, 263, 266, 294, 303, 307, 312, 330, 330, 335, 342, 356, 357], "q = (1/2, 1/2, 1/2)": [133, 142, 157, 163, 174, 185, 208, 215, 227, 255, 259, 280, 296, 319, 322, 323, 340, 341, 351, 354, 357]}, "dispersion_cm-1": {"(ζ, 0, 0)": {"ζ = 0": [0, 0, 0, 163, 175, 180, 195, 208, 222, 264, 276, 284, 288, 301, 322, 326, 342, 343, 356, 373, 387], "ζ = 1/4*": [31, 31, 42, 163, 175, 179, 191, 206, 221, 264, 274, 286, 292, 301, 322, 326, 341, 343, 355, 375, 387], "ζ = 1/2*": [60, 60, 82, 159, 169, 176, 185, 200, 218, 262, 270, 287, 298, 304, 322, 328, 339, 342, 354, 377, 388], "ζ = 3/4*": [81, 84, 114, 151, 154, 175, 180, 195, 215, 259, 268, 284, 302, 309, 322, 330, 338, 342, 351, 380, 388], "ζ = 1": [91, 95, 130, 144, 146, 175, 176, 194, 215, 258, 267, 282, 304, 312, 322, 331, 338, 343, 349, 380, 388]}, "(0, ζ, 0)": {"ζ = 0": [0, 0, 0, 163, 175, 185, 195, 208, 220, 258, 276, 284, 291, 301, 322, 326, 342, 350, 361, 373, 381], "ζ = 1/4*": [90, 102, 135, 172, 181, 195, 197, 210, 227, 250, 260, 287, 291, 303, 315, 328, 341, 345, 351, 367, 370], "ζ = 1/2*": [132, 148, 158, 166, 176, 194, 205, 212, 220, 262, 266, 293, 303, 308, 314, 327, 334, 334, 341, 357, 358], "ζ = 3/4*": [110, 128, 133, 164, 174, 179, 193, 206, 217, 261, 266, 295, 304, 309, 313, 332, 336, 340, 344, 364, 369], "ζ = 1": [91, 95, 130, 144, 146, 175, 176, 194, 215, 258, 267, 282, 304, 312, 322, 331, 338, 343, 349, 380, 388]}, "(0, 0, ζ)": {"ζ = 0": [0, 0, 0, 163, 175, 180, 196, 208, 221, 266, 276, 284, 288, 301, 321, 326, 342, 343, 352, 373, 392], "ζ = 1/8*": [30, 32, 50, 160, 167, 180, 193, 212, 219, 267, 276, 285, 289, 302, 319, 327, 340, 343, 354, 374, 391], "ζ = 1/4*": [59, 62, 96, 149, 153, 176, 190, 207, 221, 269, 277, 285, 290, 303, 314, 328, 337, 340, 357, 377, 391], "ζ = 3/8*": [82, 90, 126, 134, 147, 168, 187, 198, 222, 272, 277, 282, 291, 303, 311, 330, 336, 338, 359, 379, 390], "ζ = 1/2": [93, 112, 116, 124, 159, 168, 186, 187, 222, 276, 276, 280, 291, 304, 309, 331, 335, 338, 359, 379, 390]}}, "density_of_states": {"bin_width_cm-1": 20, "percent_of_modes": [0, 0, 0, 1, 2, 3, 5, 6, 9, 7, 7, 3, 3, 6, 9, 9, 12, 11, 6, 1]}, "mean_frequency_cm-1": 253, "mean_frequency_by_element_cm-1": {"Cr": 227, "V": 203, "S": 279}, "debye_temperature_of_the_mean_frequency_K": 486, "widest_gap_cm-1": 19, "branch_groups": [{"branches": 9, "range_cm-1": [0, 230], "kinetic_energy_percent": {"Cr": 41, "S": 32, "V": 27}}, {"branches": 12, "range_cm-1": [249, 392], "kinetic_energy_percent": {"S": 76, "Cr": 19}}], "zero_point_energy_meV_per_atom": 47.1, "vibrational_free_energy_meV_per_atom": {"50 K": 47, "100 K": 46, "200 K": 35, "298 K": 15, "600 K": -86, "1000 K": -278}, "vibrational_entropy_J_per_K_mol_atoms": {"50 K": 0.9, "100 K": 5.0, "200 K": 15.2, "298 K": 23.3, "600 K": 39.6, "1000 K": 52.0}, "isochoric_heat_capacity_J_per_K_mol_atoms": {"50 K": 2.7, "100 K": 10.0, "200 K": 18.8, "298 K": 21.8, "600 K": 24.1, "1000 K": 24.6}, "isochoric_specific_heat_at_298_K_J_per_g_K": 0.54, "mean_on_site_force_constant_N_per_m": {"Cr": 181, "V": 138, "S": 158}, "rms_displacement_along_one_axis_at_298_K_Å": {"Cr": 0.072, "V": 0.074, "S": 0.073}, "rms_displacement_along_one_axis_at_0_K_Å": {"Cr": 0.041, "V": 0.043, "S": 0.047}, "rms_displacement_by_axis_at_298_K_Å": {"Cr": {"a": 0.073, "b": 0.072, "c": 0.069}, "V": {"a": 0.072, "b": 0.077, "c": 0.072}, "S": {"a": 0.075, "b": 0.072, "c": 0.072}}}, "ground_state": {"method": "r²SCAN", "program": "dft", "energy_above_hull_meV_per_atom": 0, "magnetic_order": "antiferromagnetic"}, "notes_on_the_results": {"notes": ["For the interpolation, each force constant, apart from the dipoles' part, which is summed by Ewald's method, is shared among its pair's periodic images, with weights that fall as the seventh power of their distance, and the shares are then adjusted to meet Born and Huang's conditions of rotational invariance and zero stress. That leaves the modes at the superlattice's own wavevectors as they were calculated.", "The zone's boundary is listed only where a wave doubles the cell. The softest mode there has 44% of its kinetic energy on S, 39% on Cr and 17% on V.", "The forces are those of its calculated antiferromagnetic order at 0 K.", "The dispersion's lines are in the reciprocal axes of the conventional cell, and run from Γ up to the wave that doubles the primitive cell. A point with * is interpolated, which is least sure for the lowest branches, and can make a real mode imaginary, or an imaginary one real. At ζ = 0 the longitudinal modes have their shift for that direction. On a superlattice under 10 Å across, a low mode with * can be off by half or more, as one was in our test of HfVGe. The moments make some equivalent directions unlike. Each line is only one of those, and its indices don't say which.", "The remaining notes are on the crystal's structure and ground state.", "Learned potentials relaxed some other structures of this formula and put them higher, and DFT didn't calculate them, so one may still be lower.", "In its magnetic order, a distortion strains the crystal by up to 0.3% and shifts atoms by up to 0.04 Å, which is averaged out in the structure that is given.", "Without a U, the gap in r²SCAN of a compound with moments on an open d shell can be several times too narrow."]}, "run_times": {"this_property": ["r²SCAN single point, 109 runs (spin-polarised): from 21 s (14 atoms, 240 k-points) to 3.4 min (28 atoms, 120 k-points) on 16 vCPUs, summing to 1.8 h.", "PBEsol+U single point (14 atoms, 48 k-points, spin-polarised): 17 s on 4 vCPUs (AMD EPYC).", "PBEsol+U single point, 2 runs (14 atoms, spin-polarised): 13 s (180 k-points) and 14 s (192 k-points) on 16 vCPUs (AMD EPYC).", "PBEsol+U relaxation (14 atoms, 100 k-points, spin-polarised, 5 steps): 14 s on 16 vCPUs (AMD EPYC).", "PBEsol+U single point with band energies, 2 runs (14 atoms, 180 k-points, spin-polarised): 12 s (bands at 22 k-points) and 27 s (bands at 260 k-points) on 16 vCPUs (AMD EPYC).", "PBEsol+U DFPT permittivity and Born charges with their ground state (14 atoms, 180 k-points, further k-points of its own for the field's response, spin-polarised): 2.3 min on 16 vCPUs (AMD EPYC).", "phonopy, phonon spectrum and thermal properties from given force constants (7 atoms): 3 s on 4 vCPUs (AMD EPYC).", "phonopy, phonon spectrum and thermal properties from given force constants (7 atoms): 21 s on 1 vCPU (Intel Xeon).", "phonopy, phonon density of states from given force constants (7 atoms): 9 s on 1 vCPU (Intel Xeon).", "phonopy, phonon dispersion from given force constants (7 atoms): 1 s on 1 vCPU (Intel Xeon).", "Together these used 30 vCPU-hours."]}}